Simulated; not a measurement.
{"formula": "NaTl2GaI4", "space_group": "P2/m", "property": "refractive index and optical absorption", "method": {"name": "r²SCAN+rVV10 by independent particles, moved to HSE06's gap, without excitons, local fields, phonons or spin–orbit coupling", "program": "dft", "known_error": "In our tests on 54 crystals with direct gaps over 1.2 eV, it missed the refractive index measured below the gap by 3% on average, while Abbe numbers were about a quarter too high, and absorption near the edge was often only half the measured."}, "notes": ["If p, d or f levels of Tl and I form a band edge, spin–orbit coupling mixes them, which can shrink the spread between polarisations.", "The onsets share the error of HSE06's gap. In our tests on ten halides of Tl or Pb, HSE06 without spin–orbit coupling missed the measured gap by 0.3 eV on average, either way.", "In our tests on five halides of Tl or Pb, HSE06's gap with the coupling was 0.4 to 1.0 eV narrower than the measured one.", "Coordinates of k are in the reciprocal axes of the conventional cell.", "The remaining notes are on the crystal's structure and ground state.", "Without spin–orbit coupling, the gap in r²SCAN+rVV10 of a halide of Tl or Pb is typically about 10% too narrow.", "With spin–orbit coupling a gap in r²SCAN+rVV10 is usually too narrow, so it needn't be nearer the real one than the gap without."], "caution": "Some of these results are doubtful; see the notes after them.", "structure": {"cell": {"a": 8.147, "b": 4.688, "c": 8.349, "beta": 108.86}, "sites": [["Na", "1a", 0, 0, 0], ["Tl", "1f", 0, 0.5, 0.5], ["Tl", "1g", 0.5, 0, 0.5], ["Ga", "1e", 0.5, 0.5, 0], ["I", "2m", 0.2538, 0, 0.7726], ["I", "2n", 0.2382, 0.5, 0.2252]], "relaxed_in": "r²SCAN+rVV10", "starting_structure": "a calculated one from the Alexandria database"}, "values": {"refractive_index_at_long_wavelengths": 2.38, "electronic_permittivity": 5.66, "refractive_index_at_589_nm": 2.6, "refractive_index_at_589_nm_by_polarisation": {"along b": 2.58, "at 8° from a": 2.59, "nearly perpendicular to the ab plane": 2.63}, "birefringence_at_long_wavelengths": 0.044, "birefringence_at_589_nm": 0.047, "abbe_number": null, "onset_of_direct_absorption_at_1_per_μm_eV": 2.46, "onset_above_band_gap_eV": 0.27, "onset_of_direct_absorption_at_10_per_μm_eV": 3.23, "direct_absorption_at_589_nm_per_μm": 0, "efficiency_of_an_ideal_solar_cell_0.5_μm_thick_by_direct_absorption_percent": 12.7}, "ground_state": {"method": "r²SCAN+rVV10", "program": "dft", "energy_above_hull_meV_per_atom": 60, "magnetic_order": "none"}, "notes_on_the_results": {"notes": ["Every transition is moved up by 0.33 eV, which makes the least direct gap 2.26 eV, as in HSE06. The band gap in HSE06 is 2.19 eV, and without phonons nothing is absorbed between the two.", "The transition across r²SCAN+rVV10's least direct gap, at the zone-boundary point k = (0.5, 0.5, −0.5), is allowed: its Kane energy 2|p|²/m is 1.05 eV, as a mean over polarisations.", "Some polarisation reaches 1 per μm at 2.36 eV, and at 2.57 eV all of them do, a spread of 0.21 eV. The first polarisation lies along b and the last nearly perpendicular to the ab plane, 90° apart.", "Up to 9 eV, the mean ε₂, smoothed by 0.1 eV, has peaks of 11 at 4.7 eV and 4.1 at 7.6 eV.", "The mean index rises by 0.2312 from 656 to 486 nm, for an Abbe number of 6.9, which doesn't count, since the crystal absorbs at or near those wavelengths.", "Sunlight (AM1.5G) offers 10.7 mA/cm² above the band gap of 2.19 eV, of which a film 500 nm thick on a mirror, with no reflection at its front, absorbs 7.3 by direct transitions. With only the radiative loss of a perfect absorber with that gap, a film's efficiency would be 12.7%.", "Spin–orbit coupling, which is left out, narrows the least direct gap by 0.23 eV, and may move the onsets by as much. The absorption at 589 nm could then be much stronger."]}, "run_times": {"this_property": ["HSE06 single point with band energies (8 atoms, 45 k-points, bands at 4 k-points): 12 s on 16 vCPUs (AMD EPYC).", "r²SCAN+rVV10 single point with independent-particle optics (8 atoms, 54 k-points, 110 bands, k·p interpolation between the k-points): 61 s on 4 vCPUs (Intel Xeon).", "r²SCAN+rVV10 single point with independent-particle optics (8 atoms, 54 k-points, 1 k-point for the optics, 18 empty bands): 40 s on 4 vCPUs (Intel Xeon).", "Together these used 9.9 vCPU-minutes."]}}